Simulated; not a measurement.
{"formula": "SiC", "crystal": "3C-SiC", "space_group": "F-43m", "property": "how much a point defect lowers the lattice thermal conductivity", "of": {"defect": "W on Si's site", "site": "4a (0, 0, 0)", "charge": 1, "unpaired_electrons": 1, "guest's_distance_from_that_site_in_r²SCAN_Å": 0.0, "masses_amu": {"W": 183.8, "Si": 28.1}, "1e20_per_cm3_as_percent_of_the_atoms": 0.1}, "series": ["Defects on Si's site in 3C-SiC, at a charge of +1, as scatterers of heat", "W on Si's site in 3C-SiC, at each charge, as a scatterer of heat", "W on Si's site in different crystals, at a charge of +1, as a scatterer of heat"], "method": {"programs": "VASP 6.6.1 for the forces, phono3py 4.13 for three-phonon scattering and the Boltzmann equation, FourPhonon 1.3 for four-phonon scattering, and our own scripts for the sum over the three lowest branches, isotope scattering (by Tamura's formula), relaxations, force constants and T-matrix", "steps": ["The defect's spin and starting structure were taken from a separate search of ours in VASP, among several structures. By that search's energies in r²SCAN, set against HSE06's band edges, this is its stable charge for Fermi levels from 1.28 to 1.88 eV above the valence-band top, in a gap of 2.23 eV.", "It was relaxed in r²SCAN in supercells of 64 and 216 sites, and from r²SCAN's structure in HSE06 and in PBEsol in 64, each at that method's own lattice constants, in a uniform background charge, with its spin held. Since one k-point can distort a defect in the small supercell, r²SCAN relaxed it there with 4 symmetric ones, and the force that one alone then leaves was taken out of the other two methods' relaxations. Its distances and stretching constants are given for the large supercell in r²SCAN, and for the small one in the other two. ", "In each of those, force constants were calculated for the guest and its first neighbours, and for any far-moved or spin-bearing atoms and their neighbours, by moves of ±0.02 Å, with symmetry used for equivalent atoms. In r²SCAN's small supercell that was done for the nearest 17 atoms, out to about the second neighbours, and every method takes the outer ones' part from there. HSE06 and PBEsol take the change from the small supercell to the large one from r²SCAN. Further out, to about 8 Å, the change in the force constants comes from the defect's strain and the pure crystal's third-order constants.", "Each phonon's rate of scattering is the T-matrix's, which holds to all orders for one defect in an endless crystal (after Mingo and others, 2010). It's averaged over the defect's orientations, multiplied by the concentration, and added to the phonon's other rates. A rate that is given for a frequency is a weighted mean over the phonons within about 12% of it, each scaled to it as the fourth power (or within about 20% and as the square, for the pure crystal's). So near a sharp resonance it can be far from the rate at that very frequency. Mass and bonds interfere, so their separate parts don't add up to the whole. A resonance here is a frequency at which one scattering channel's phase shift rises through an odd multiple of π/2, where that channel scatters as strongly as it can. It may be sharp or very broad, and is counted only if the shift goes on by at least 0.1π before it falls back. The shifts are found with the crystal's spectrum smoothed over about 0.2% of its highest frequency, so a resonance that needs a sharper feature of that spectrum, such as a flat band's edge, isn't counted. In 200 tests on coarser grids of frequencies and wavevectors, 96% gave the same result within 3%. In the others the lowest resonance moved by up to 60%, or was found on only one grid.", "The pure crystal was relaxed in each method, at 0 K and with no thermal expansion. HSE06's was relaxed in r²SCAN with the hybrid's change in the forces and stress added, as found in a supercell of 64 atoms.", "Its harmonic force constants come from moving each atom by ±0.02 Å, in r²SCAN in a supercell of 216 atoms. HSE06's and PBEsol's are those, plus the method's own difference from r²SCAN in 64 atoms. Each supercell has one k-point, away from Γ, and a cutoff of 420 eV. The dipoles' long-range part has VASP's Born charges in PBEsol, and the electronic permittivity in r²SCAN from our DFT code. It's multiplied by 1.02 in HSE06 and 0.92 in PBEsol, as fitted to their distant force constants.", "Its third- and fourth-order constants were fitted to the forces in small, randomly shaken supercells, in r²SCAN and in PBEsol. HSE06 has no fit of its own. It takes r²SCAN's, with the third order multiplied by 1.02, the ratio of the two methods' cubic forces in one shaken supercell.", "The conductivity is the lattice's alone, with three-phonon, four-phonon and natural isotope scattering, and is a mean over directions unless one is named. Relaxation times were summed over a mesh of 29,791 wavevectors, except in the three lowest branches, which our own script summed over 6,000 distinct ones that crowd towards Γ. There the three- and four-phonon rates are interpolated, with the three-phonon ones near Γ calculated on meshes two and four times as fine. For longer waves than were calculated, both are taken to fall as the square of the frequency. What the full solution of the Boltzmann equation adds to the relaxation times' result was taken from a mesh of 9,261 wavevectors, and the tunnelling between branches was added."], "known_error": "This method missed our pass mark against measurements at 300 K. For 11 impurities that give few free carriers, r²SCAN's added thermal resistivity is typically off by a factor of 1.6, either way, where the mark was 1.5. The worst three are off by 2.5 to 3, and the conductivity itself typically by 22%. Of 21 pairs of their samples that differ clearly, 15 are in the right order. A twelfth impurity gave no result. It's much worse for dopants that give free carriers. For five in Si, 3C-SiC and GaN, the measured added resistivity is typically four times r²SCAN's, and can be far more, probably because the carriers' own scattering is left out. So these values aren't those of a crystal with that many free carriers. The change in the force constants is cut off beyond the nearest atoms, in every method alike. Against r²SCAN's own forces for a frozen sound wave, on ten dopants, that put the bonds' part of the scattering off by about 10% in the middle of the acoustic band, and by a typical factor of 1.5 (2.7 at worst) at the lowest frequencies tested, either way. Against published calculations of 12 defects, r²SCAN's added resistivity is within 40% for nine. For three shallow dopants it's about two to four times smaller than theirs, which we haven't explained."}, "results": {"r²SCAN": {"mean_conductivity_at_300_K_without_free_carriers_W_per_m_K": {"pure": 477, "1e17 per cm³": 469, "1e18 per cm³": 427, "1e19 per cm³": 309, "1e20 per cm³": 130, "1e21 per cm³": 29.9}, "defects_per_cm3_that_lower_it_by": {"a tenth": 9.4e+17, "half": 2.5e+19}, "with_1e20_defects_per_cm3": {"fall_at_300_K_percent": 73, "added_thermal_resistivity_at_300_K_m_K_per_kW": 5.6, "conductivity_at_300_K_with_part_of_the_scattering_W_per_m_K": {"the change of mass alone": 157, "the change of the bonds alone": 206}, "other_conductivities_W_per_m_K": {"at 200 K": {"pure": 921, "with_defects": 155}, "at 400 K": {"pure": 317, "with_defects": 112}, "at 600 K": {"pure": 190, "with_defects": 87.5}, "with boundaries that limit free paths to 20 nm, at 300 K": {"pure": 37.9, "with_defects": 28.5}, "with boundaries that limit free paths to 100 nm, at 300 K": {"pure": 115, "with_defects": 57.6}, "with boundaries that limit free paths to 1000 nm, at 300 K": {"pure": 282, "with_defects": 83.4}}, "below_which_half_of_the_heat_is_carried_by_relaxation_times_at_300_K": {"frequency_THz": {"pure": 5.7}, "free_path_nm": {"pure": 470}}, "mean_scattering_rates_of_phonons_at_300_K_per_ns": {"2 THz": {"by_the_defects": 5.3, "by_their_mass_alone": 3.2, "by_their_bonds_alone": 0.99, "in_the_pure_crystal": 1.9}, "3 THz": {"by_the_defects": 210, "by_their_mass_alone": 39, "by_their_bonds_alone": 8.0, "in_the_pure_crystal": 9.2}, "4 THz": {"by_the_defects": 430, "by_their_mass_alone": 610, "by_their_bonds_alone": 58, "in_the_pure_crystal": 8.1}, "6 THz": {"by_the_defects": 200, "by_their_mass_alone": 140, "by_their_bonds_alone": 120, "in_the_pure_crystal": 25}, "8 THz": {"by_the_defects": 100, "by_their_mass_alone": 66, "by_their_bonds_alone": 140, "in_the_pure_crystal": 28}, "12 THz": {"by_the_defects": 94, "by_their_mass_alone": 62, "by_their_bonds_alone": 62, "in_the_pure_crystal": 100}}}, "lowest_resonance": {"frequency_THz": 3.4}, "the_guest's_neighbours": [{"to": "4 C", "distance_Å": 1.99, "stretching_constant_eV_per_Å2": 16.1}], "Si's_neighbours_in_the_pure_crystal": [{"to": "4 C", "distance_Å": 1.89, "stretching_constant_eV_per_Å2": 10.0}], "principal_stiffnesses_against_moving_that_atom_alone_eV_per_Å2": {"W": [26.0, 26.0, 39.9], "Si in the pure crystal": [26.3, 26.3, 26.3]}}, "HSE06": {"mean_conductivity_at_300_K_without_free_carriers_W_per_m_K": {"pure": 517, "1e17 per cm³": 510, "1e18 per cm³": 467, "1e19 per cm³": 334, "1e20 per cm³": 138, "1e21 per cm³": 32.1}, "defects_per_cm3_that_lower_it_by": {"a tenth": 1.1e+18, "half": 2.4e+19}, "with_1e20_defects_per_cm3": {"fall_at_300_K_percent": 73, "added_thermal_resistivity_at_300_K_m_K_per_kW": 5.3, "conductivity_at_300_K_with_part_of_the_scattering_W_per_m_K": {"the change of mass alone": 163, "the change of the bonds alone": 258}, "other_conductivities_W_per_m_K": {"at 200 K": {"pure": 986, "with_defects": 164}, "at 400 K": {"pure": 344, "with_defects": 119}, "at 600 K": {"pure": 207, "with_defects": 93.6}, "with boundaries that limit free paths to 20 nm, at 300 K": {"pure": 39.1, "with_defects": 29.5}, "with boundaries that limit free paths to 100 nm, at 300 K": {"pure": 121, "with_defects": 60.5}, "with boundaries that limit free paths to 1000 nm, at 300 K": {"pure": 305, "with_defects": 88.2}}, "below_which_half_of_the_heat_is_carried_by_relaxation_times_at_300_K": {"frequency_THz": {"pure": 5.8}, "free_path_nm": {"pure": 510}}, "mean_scattering_rates_of_phonons_at_300_K_per_ns": {"2 THz": {"by_the_defects": 4.7, "by_their_mass_alone": 3.2, "by_their_bonds_alone": 0.35, "in_the_pure_crystal": 1.9}, "3 THz": {"by_the_defects": 200, "by_their_mass_alone": 39, "by_their_bonds_alone": 2.1, "in_the_pure_crystal": 8.5}, "4 THz": {"by_the_defects": 380, "by_their_mass_alone": 600, "by_their_bonds_alone": 8.8, "in_the_pure_crystal": 7.4}, "6 THz": {"by_the_defects": 160, "by_their_mass_alone": 140, "by_their_bonds_alone": 85, "in_the_pure_crystal": 22}, "8 THz": {"by_the_defects": 110, "by_their_mass_alone": 66, "by_their_bonds_alone": 140, "in_the_pure_crystal": 28}, "12 THz": {"by_the_defects": 92, "by_their_mass_alone": 63, "by_their_bonds_alone": 58, "in_the_pure_crystal": 91}}}, "lowest_resonance": {"frequency_THz": 3.4}, "the_guest's_neighbours": [{"to": "4 C", "distance_Å": 1.98, "stretching_constant_eV_per_Å2": 16.8}], "Si's_neighbours_in_the_pure_crystal": [{"to": "4 C", "distance_Å": 1.88, "stretching_constant_eV_per_Å2": 10.5}], "principal_stiffnesses_against_moving_that_atom_alone_eV_per_Å2": {"W": [26.9, 26.9, 41.2], "Si in the pure crystal": [27.0, 27.0, 27.0]}}, "PBEsol": {"no_result": "Relaxed in PBEsol, in the small supercell, its highest filled level lies only 0.03 eV below the lowest empty one of that spin. Its vibrations would then mix those levels, which force constants don't describe."}}, "agreement": "At 300 K, 1e20 of these defects per cm³ lower the mean conductivity by 73% in r²SCAN and 73% in HSE06. So the methods agree closely on the added resistivity, whose largest value is 1.05 times the smallest. Beside that of the Si that it replaces, the guest's mean stiffness is 16% higher in r²SCAN and 17% higher in HSE06. In r²SCAN and HSE06 the change of mass alone scatters more than that of the bonds. The lowest resonance is at 3.4 THz in r²SCAN and 3.4 THz in HSE06.", "structure": {"host": {"cell_in_Å": {"r²SCAN": {"a": 4.354}, "HSE06": {"a": 4.344}, "PBEsol": {"a": 4.358}}, "sites_in_r²SCAN": [["Si", "4a", 0.0, 0.0, 0.0], ["C", "4c", 0.25, 0.25, 0.25]], "starting_structure": "a measured one from the Crystallography Open Database"}, "the_guest's_place_in_r²SCAN_as_fractions_of_the_cell": [0.0, 0.0, 0.999], "nearby_atoms_in_r²SCAN_in_Å_from_the_guest_with_x_along_a_and_y_in_the_plane_of_a_and_b": [["W", 0.0, 0.0, 0.0], ["C", 1.14, 1.14, 1.17], ["C", -1.14, -1.14, 1.17], ["C", -1.14, 1.14, -1.17], ["C", 1.14, -1.14, -1.17], ["Si", -2.2, -2.2, -0.01], ["Si", 2.2, -2.2, 0.01], ["Si", -2.2, 2.2, 0.01], ["Si", 2.2, 2.2, -0.01], ["Si", -2.21, -0.01, -2.22], ["Si", 0.02, 2.22, -2.22], ["Si", 0.02, -2.21, 2.22], ["Si", -0.01, -2.21, -2.22], ["Si", 2.22, 0.02, -2.22], ["Si", -2.21, 0.02, 2.22], ["Si", 2.22, -0.01, 2.22], ["Si", -0.01, 2.22, 2.22]]}, "notes": {"on all the methods": ["These values are for this defect alone, spread at random, with no clusters or precipitates. The higher concentrations may be far more than the crystal can dissolve.", "A charged defect comes with free carriers or with other defects that balance its charge, and their own scattering is left out, as is any heat that carriers conduct. For a shallow dopant, the free carriers can scatter more than the dopant does.", "The charge's pull on the ions is included only within the supercell. In 16 tests in r²SCAN, carrying it on to 11 Å by Coulomb's law typically raised the added resistivity by about 10% (from −4 to +21%), so it's probably a little low here, unless other charges screen that pull. The rates at the lowest frequencies typically rose by half, and at most nearly threefold, while some others fell. In 56 more tests it moved the lowest resonance by over 10% in about a tenth, and at most by a factor of two.", "Scattering by the defect's spin, or by its hopping between equivalent distortions, is left out.", "Spin–orbit coupling is left out.", "In r²SCAN, the added resistivity at 1e20 per cm³ changes by 8.3% without the finest mesh of wavevectors, by relaxation times, and by 3.9% if the second neighbours' own force constants come from the strain alone.", "In the small supercell, one k-point leaves a force of up to 0.22 eV/Å in r²SCAN on the structure that was relaxed with several. So the defect feels its periodic images strongly there, and the other methods' differences from r²SCAN are less sure.", "The pure crystal's own force constants and scattering rates were calculated once beforehand, in 93 core-hours, which the runs below leave out.", "VASP prints its BRMIX warning once in a charged cell's first, rough run, since that starts from neutral atoms' density. That one is harmless."], "on HSE06": ["Force constants that should be equal differ from their mean by up to 0.81 eV/Å², or 3.1% of a host atom's stiffness, so they are rough."]}, "run_times": ["r²SCAN relaxation in VASP, 2 runs (64 to 216 atoms): 1,103 to 1,401 s each on 32 vCPUs (AMD EPYC).", "r²SCAN relaxation in VASP (64 atoms): 60 s on 16 vCPUs (AMD EPYC).", "r²SCAN force constants in VASP, 4 runs (64 atoms): 242 to 1,573 s each on 16 vCPUs (AMD EPYC, Intel Xeon).", "the change in the force constants, and the supercell's stability, 5 runs: 1 to 2 s each on 4 vCPUs (AMD EPYC, Intel Xeon).", "r²SCAN force constants in VASP, 2 runs (216 atoms): 2,340 to 2,437 s each on 32 vCPUs (AMD EPYC).", "the T-matrix, and the Boltzmann equation in phono3py, 2 runs: 314 to 430 s each on 16 vCPUs (AMD EPYC, Intel Xeon).", "the scattering's phase shifts, for any resonances, 2 runs: 78 to 81 s each on 16 vCPUs (AMD EPYC, Intel Xeon).", "HSE06 relaxation in VASP (64 atoms): 526 s on 16 vCPUs (Intel Xeon).", "HSE06 single point, with the orbitals' phases, in VASP (64 atoms): 149 s on 16 vCPUs (Intel Xeon).", "HSE06 force constants in VASP, 2 runs (64 atoms): 2,918 to 3,646 s each on 16 vCPUs (AMD EPYC, Intel Xeon).", "PBEsol relaxation in VASP, 2 runs (64 atoms): 114 to 124 s each on 16 vCPUs (AMD EPYC)."]}